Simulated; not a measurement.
{"film": "Rh", "face": "Rh(111)", "precursor": "Rh(acac)(CO)2", "co_reactants": ["H2O2"], "abbreviations": {"Hacac": "acetylacetone (enol), C5H8O2", "acac": "acetylacetonate, C5H7O2"}, "about": "A calculated cycle of thermal atomic layer deposition (ALD), in growth on one face of the film itself, so it says nothing of nucleation on another material. Its values are calculated, and use a measurement only where they say so. The precursor and the process may never have been tried, and volatility wasn't calculated. * marks an adsorbed species, (g) a gas and (s) a solid. Formulas show which atoms are joined, and no multiple bonds.", "caveat": "In rev-vdW-DF2's tests of this slab with Cl, CO and an adatom, a finer k-mesh than the energies' moved an energy of adsorption by up to 0.01 eV (0.6%), a wider cell (where the site was the same) by 0.04 eV (2.1%), and more held layers by 0.06 eV (3.0%), where the percentages are of those energies' mean size. The clean slab has no moment in rev-vdW-DF2, but r²SCAN+rVV10 has a magnetic state that is 3 meV an atom lower, which isn't used.", "series": ["Thermal ALD on Rh(111) with H2O2, in which the metal's precursor changes", "Thermal ALD on Rh(111) from Rh(acac)(CO)2, in which the co-reactant changes", "Thermal ALD from Rh(acac)(CO)2 and H2O2, in which the film or its face changes"], "conditions": "Rh(acac)(CO)2 at 10 Pa for 2 s, then H2O2 at 100 Pa for 10 s, each followed by 5 s in vacuum.", "method": {"slab": "The slab was cut from the crystal at rev-vdW-DF2's lattice (a = 3.811 Å), and is 6.6 Å thick, with its lowest 50% of atoms held.", "dft": "Plane-wave PAW DFT in our DFT code. Each adsorbed fragment and each step was calculated alone on a slab about 11 to 14 Å wide. Learned potentials proposed poses and paths, and rev-vdW-DF2 gave the structures and the adsorbates' harmonic vibrations. r²SCAN+rVV10, optB88-vdW and RPBE are single points on those. optB88-vdW is close kin to rev-vdW-DF2, so their agreement shows little. RPBE has no dispersion, and can leave a molecule unbound on those structures, which acts as a false barrier to its landing, so its kinetics means little for bulky precursors.", "network": "The steps were listed by rule: the loss of each ligand, the scissions of small fragments, chosen transfers of H and of ligands, and the ways to volatile products. A step outside that list may be faster. A metal complex or silane that any of our cycles doses is taken only in the pose in which it lands, even where a step makes it on the face. Some have a form that is lower by 0.2 to about 2 eV, so such a step can be far too slow. A larger ligand breaks down only by the one or two routes that a rough search with the learned potential PET-MAD found easiest, and takes H in one order. That choice matters: for one Ru precursor, adding other cycles' carbon fragments cut the growth 7 to 600 times, and the precursor's own deposition thousands of times.", "rates": "Harmonic transition-state theory, on the adsorbates' own modes less a saddle's lowest, with those under 50 cm⁻¹ raised to that, and ideal gases with their full entropy. There's no tunnelling, and equivalent paths count once. Diffusion and a molecule's landing in its adsorbed state are assumed to have no barrier. An atom joins or leaves a solid, with no barrier, as a bare adatom. On a flat face a lone one usually lies well above the solid, so the last ligand may leave more easily at a real step or island. A metal atom can also do so with one of the face's O, as at a kink, and in a further run with one halogen. Either can give etching, which may or may not be real. Where DFT's layers of a compound film's own elements, or of Al or Zn, gather into islands, atoms also pass straight between those and the solids, which can speed etching as well as growth, though a step's values are a lone adatom's. Other atoms first have to leave theirs.", "simulation": "Our own mean-field rate equations, with 15 sites a nm² and nothing fitted to measurements, ran from the clean face for up to 100 cycles. Residues can go on building up for thousands, so even a growth that isn't marked as still changing may later fall, or stop. By-products never return, one with a metal, Si or B but no C or H leaves no faster than its vapour pressure in that functional allows (where it isn't also a reactant, and the calculated solids and 100 Pa of O2 can make it up; RPBE's is often many powers of ten above the others', and can give false etching), and the face keeps its structure. In a cycle, residues stay on top and block the face, and a solid that their chemical potentials favour is only noted. The precursor was also run by itself, on the steps that all its cycles on this face share, and once more with its metal's carbides, nitrides, oxides and phosphides free to grow and one atomic layer of the film within reach. Any carbon of its own can also become graphite, with no barrier, in a third such run, and in no other. In those three its own O, and its N except on a nitride, are crowded as its other fragments are. No other solid has a surface of its own, so the model can miss the growth of an oxide that ends a real window. The cycles ended sooner only where they repeated exactly, or were very slow to integrate. Any others are marked as still changing if their deposit varied by over 5% plus 0.005 atoms a nm² in the last 30, unless they swing. A swing's mean can depend on the time steps. Bare foreign adatoms that are under 1e-20 a site name no solid, unless the face also holds islands of them, or bare carbon chains.", "crowding": "A fragment's binding weakens as in DFT's layers of it, or of one with the same two or more atoms other than H, and steeply beyond the densest, which a small cell can make too sharp for a large ligand. Any other, and NH3, is raised by the layer's spreading pressure times its van der Waals footprint, and if it's volatile by at most its binding. Any attraction in DFT's layers is left out, unless single atoms gather into islands. A gas with a calculated vapour pressure counts as volatile above 1e-4 Pa, a sharp switch that can itself start or stop the growth. Only this cycle's own layers lend their curves, so another cycle on this face may crowd the same fragment differently. A molecule that may lie on top of the layer takes almost no room, so one that evaporates slowly can pile up past a layer. A metal complex's saddle is raised as its reactants are, and any other by the mean of its two sides. There are no hydrogen bonds between unlike species, so NH3 and H2O are hindered too much. In 5678 of our rev-vdW-DF2 calculations of a fragment or a saddle in a layer of another, made after this rule was chosen, the mean rise was 0.52 eV, and 0.80 eV by this rule, whose mean error was 0.50 eV (77% of the rises' mean size). 40% of those layers were of O, CO, Cl or F, and 75% on pure metals. A full layer can jam, since a step's products need their whole size in it, which can give a false lack of growth. Growth can be very sensitive to those sizes: making one residue 7% smaller cut one cycle's a hundredfold, and giving fragments that differ only in H their own sizes, in place of one, moved some onsets by over 200 K, in several functionals alike. The model also assumes that H crowds only H, that bare metal atoms crowd only each other, that a co-reactant's own O, N, halogen, Si, B, Al or Zn species crowd only each other (but for O beside a halide or oxide precursor), and that all the rest crowd each other. In DFT's layers those groups do crowd each other. The assumption stands in for a real layer's defects and for reactions on top of it, so the groups' amounts can add up to more than a real face holds. One further run has a single group. Where a layer was calculated in two cells, and its lone fragment binds more strongly in the wider one than in the narrower, that gain is left out, as is any smaller repulsion."}, "checks_against_measurements": ["This model missed our pass mark against published processes (70% of each outcome right, and temperatures within 50 K, better than guessing their median and 75% in order). So did an earlier version, whose cases guided its changes. It ran at its own doses, on flat faces, and is fitted to no case, but wasn't built blind to any. Growth counted, self-limited or not, at any temperature that the paper tried, unless one foreign solid stayed favoured. The figures are rev-vdW-DF2's. Its new cases are too few for a pass. Of 6 processes that grew the metal, it grew it in 3, but all of those are just old cases with one more dose. In 6 that grew an oxide or a nitride, it grew no metal, but nothing else either. For 7 precursors, its temperatures of decomposition were a mean 219 K from the published ones (42% of the absolute temperature; +162 K with its sign), or 120 K (23%; +40 K) if their carbon can become graphite, against 85 K for guessing their median. Many of the published ones are only upper bounds, and one is disputed. On the old cases, which are no test of the changes, it grew the metal in 19 of the 24 that did (RPBE in 4, and rev-vdW-DF2 in 2 if every adsorbate crowds every other), and wrongly in 3 of the 11 that didn't. It was off by 78 K (16%; +58 K) in 18 lowest reported temperatures of growth, against 47 K for guessing, and by 267 K (50%; +255 K) in 8 of decomposition, or 126 K (24%; +37 K) with graphite, against 86 K. Temperatures outside 50 to 650 °C count as those ends, and without graphite 9 of the 15 precursors didn't decompose below 650 °C. Most of the processes that grew the metal burn the ligands of Ru, Rh or Ir, and none confirms the model's growth from a chloride, or of a silicide or an aluminide.", "Against the tabulated enthalpies of 26 whole reactions of 12 precursors (halides, carbonyls and RuO₄), for each molecule of precursor, the mean absolute error was 1.57 eV (47% of the mean size) in rev-vdW-DF2, 1.59 (47%) in r²SCAN+rVV10, 1.94 (57%) in optB88-vdW and 1.76 (52%) in RPBE. Every one was too far uphill in every method, so the methods' spread doesn't show this error. VASP repeated three of them in all but RPBE, and was a further 0.05 to 0.36 eV uphill (2% to 13% of the error). In rev-vdW-DF2, 93 differences between them of over 0.3 eV (5.1 on average) were 15% off, and 95% had the right sign. So rev-vdW-DF2 missed our pass mark (0.5 eV and 15%). For 3 that burn two precursors' ligands, the mean absolute error was 5.53 eV (8.9% of the mean size) in rev-vdW-DF2, 4.46 (7.1%) in r²SCAN+rVV10, 5.67 (9.1%) in optB88-vdW and 4.88 (7.8%) in RPBE. So rev-vdW-DF2 missed our pass mark (the same).", "Against 15 barriers of small molecules on Ru, Rh, Ir and NiAl, derived from measurements (three are those of functionals that match molecular beams, one of them RPBE), the mean absolute error was 0.41 eV (46% of the mean size) in rev-vdW-DF2, 0.50 (55%) in r²SCAN+rVV10, 0.35 (39%) in optB88-vdW and 0.16 (18%) in RPBE. On average rev-vdW-DF2 put the 7 from the gas 0.56 eV (77%) too low, the 5 splittings on the surface 0.29 eV (31%) too low and the 3 recombinations 0.28 eV (22%) too high. In rev-vdW-DF2, 29 differences between them of over 0.2 eV (0.87 on average) were 58% off, and 86% had the right sign. So rev-vdW-DF2 missed our pass mark (0.2 eV and 25%, with differences under 50% off and 85% right in sign). RPBE met it. Trends between faces are barely tested. No measured case had a halogen, a precursor or a large ligand, or was on Mo or a silicide.", "Against 9 binding energies of H, O and small molecules on Ru, Rh and Ir, derived from measurements, the mean absolute error was 0.33 eV (29% of the mean size) in rev-vdW-DF2, 0.49 (43%) in r²SCAN+rVV10, 0.33 (29%) in optB88-vdW and 0.29 (25%) in RPBE. In rev-vdW-DF2, all of them were too strong. RPBE's error is mostly that of NH₃ and two alkanes, which it binds too weakly or not at all. In rev-vdW-DF2, 7 differences between them of over 0.2 eV (0.61 on average) were 25% off, and 100% had the right sign. So rev-vdW-DF2 missed our pass mark (0.2 eV and 25%, with differences under 50% off and 85% right in sign). Trends between faces are barely tested. No measured case had a halogen, a precursor or a large ligand, or was on Mo or a compound."], "this_network": {"fragments": 67, "steps": {"with a saddle": 126, "with no saddle on their lowest proposed path": 1, "with an estimated top": 4, "left out for want of a value": 1}, "layers": 11, "left_out": ["CH2* + O* → CH* + OH*"]}, "how_steps_are_given": "Each functional's list is the reaction energy and the barrier (electronic, in eV), and log10 of the rate constant per second at 200, 300 and 400 °C. All are for the bare face, and count from reactants that lie apart, so crowding changes them. A rate is the constant times each reactant's coverage, and a landing's is for one site at its dose's pressure. The bonds and the prefactor are rev-vdW-DF2's, and the prefactor goes with the electronic barrier at 300 °C. The lists of fastest steps rank only scissions, chosen transfers and desorption, and not additions or most other reverse steps, which may be faster.", "cycle": {"simulation": "rev-vdW-DF2's at 250 °C", "outcome": "self-limited growth", "its last cycle's balance for each Rh atom, to two figures, without traces but with side reactions, which an endless supply of gas can make huge": "Rh(acac)(CO)2(g) + 17 H2O2(g) → Rh(s) + 0.055 CH2CO(g) + 3.9 CO2(g) + 0.1 C2H2(g) + 2.8 CO(g) + 3.3 H2(g) + 5 O2(g) + 17 H2O(g)", "route": "One closed route along that cycle's net flows, for one unit of Rh. Others run beside it, so its net reaction needn't be the balance.", "net": {"reaction": "Rh(acac)(CO)2(g) + 27/2 H2O2(g) → Rh(s) + 7 CO2(g) + 17 H2O(g)", "electronic energy, and free energy at 200, 300 and 400 °C with each gas at 1 bar, in eV": {"rev-vdW-DF2": [-42.29, -48.54, -49.77, -50.97], "r²SCAN+rVV10": [-43.71, -49.96, -51.19, -52.39], "optB88-vdW": [-42.08, -48.33, -49.56, -50.76], "RPBE": [-43.41, -49.65, -50.88, -52.08]}, "agreement": "The functionals agree on the sign at 300 °C, where they differ by up to 1.63 eV, or 3% of its mean size.", "by_other_methods": {"about": "Enthalpy at 298 K, partly from measurement. The gases and the solid's free atoms are in each method, in Gaussians, with rev-vdW-DF2's vibrations. The atoms condense by their elements' measured enthalpies of sublimation (CRC Handbook, 2000), and a compound forms from its elements in rev-vdW-DF2. It has no spin–orbit coupling, whose lowering of a heavy atom would put deposition further downhill. No rate or simulation uses it. Against the tabulated enthalpies of 12 reductions of gaseous halides and oxides by H₂, the mean absolute error was 0.46 eV (20% of the mean size) in ωB97M-V, 0.55 (23%) in ωB97M(2) and 0.35 (15%) in CCSD(T). So ωB97M-V missed our pass mark (0.5 eV and 15%). On the 26 reactions by which the slabs' methods were checked, the mean absolute error was 0.72 eV (21% of the mean size) in ωB97M-V, 0.85 (25%) in ωB97M(2) and 0.32 (9.4%) in CCSD(T). On the 3 that burn ligands, the mean absolute error was 1.68 eV (2.7% of the mean size) in ωB97M-V, 1.68 (2.7%) in ωB97M(2) and 0.32 (2.1%) in CCSD(T) (on the 1 that gave a value). No scored case had Rh or Ir.", "enthalpy_at_25_°C_eV": {"CCSD(T)": -45.57, "ωB97M-V": -45.15, "ωB97M(2)": -45.36}}}, "doses": [{"dose": "Rh(acac)(CO)2", "sum": "Rh(acac)(CO)2(g) + 6 O* → Rh(s) + 4 CO2(g) + 2 H2O(g) + 3 CH*", "steps": [{"step": "Rh(acac)(CO)2(g) → Rh(acac)(CO)2*", "rev-vdW-DF2": [-3.27, 0.0, 3.7, 3.7, 3.6], "r²SCAN+rVV10": [-3.95, 0.0, 3.7, 3.7, 3.6], "optB88-vdW": [-3.27, 0.0, 3.7, 3.7, 3.6], "RPBE": [-0.67, 0.0, 3.7, 3.1, 2.4]}, {"step": "Rh(acac)(CO)2* → Rh(CH3C(O)CHC(CH2)O)(CO)2* + H*", "rev-vdW-DF2": [-0.44, 0.35, 10.5, 10.9, 11.2], "r²SCAN+rVV10": [-0.55, 0.33, 10.7, 11.1, 11.4], "optB88-vdW": [-0.37, 0.43, 9.6, 10.2, 10.6], "RPBE": [-0.31, 0.42, 9.7, 10.3, 10.7], "bonds_at_the_saddle": "C–H 1.41 Å", "log10_prefactor": 14.0}, {"step": "Rh(CH3C(O)CHC(CH2)O)(CO)2* → Rh(CO)2* + CH3C(O)CHC(CH2)O*", "note": "Its top is the highest of several saddles.", "rev-vdW-DF2": [0.36, 1.0, 3.4, 5.2, 6.5], "r²SCAN+rVV10": [0.27, 1.09, 2.4, 4.4, 5.8], "optB88-vdW": [0.47, 1.01, 3.3, 5.2, 6.5], "RPBE": [0.46, 0.9, 4.5, 6.1, 7.3], "bonds_at_the_saddle": "Rh–O 2.11 Å", "log10_prefactor": 14.0}, {"step": "CH3C(O)CHC(CH2)O* → CH2C(O)CHC(CH2)O* + H*", "rev-vdW-DF2": [-0.4, 0.26, 10.7, 10.9, 11.1], "r²SCAN+rVV10": [-0.52, 0.2, 11.3, 11.4, 11.6], "optB88-vdW": [-0.29, 0.39, 9.3, 9.8, 10.2], "RPBE": [-0.12, 0.52, 7.9, 8.7, 9.2], "bonds_at_the_saddle": "C–H 1.44 Å", "log10_prefactor": 13.2}, {"step": "CH2C(O)CHC(CH2)O* → CH2C(O)CHC(CH)O* + H*", "rev-vdW-DF2": [0.54, 1.13, 3.2, 5.1, 6.4], "r²SCAN+rVV10": [0.63, 1.24, 2.0, 4.1, 5.5], "optB88-vdW": [0.62, 1.2, 2.4, 4.4, 5.8], "RPBE": [0.38, 0.99, 4.7, 6.3, 7.4], "bonds_at_the_saddle": "C–H 1.58 Å", "log10_prefactor": 15.0}, {"step": "CH2C(O)CHC(CH)O* → CH2C(O)CHCO* + CH*", "rev-vdW-DF2": [-0.68, 0.52, 7.8, 8.7, 9.4], "r²SCAN+rVV10": [-0.86, 0.52, 7.8, 8.7, 9.4], "optB88-vdW": [-0.59, 0.6, 7.0, 8.1, 8.8], "RPBE": [-0.45, 0.65, 6.4, 7.6, 8.4], "bonds_at_the_saddle": "C–C 1.82 Å", "log10_prefactor": 13.3}, {"step": "CH2C(O)CHCO* → CH2C(CH)O* + CO*", "rev-vdW-DF2": [-0.26, 0.82, 5.4, 6.9, 7.9], "r²SCAN+rVV10": [-0.28, 0.91, 4.4, 6.1, 7.3], "optB88-vdW": [-0.23, 0.81, 5.5, 7.0, 8.0], "RPBE": [-0.44, 0.6, 7.7, 8.8, 9.6], "bonds_at_the_saddle": "C–C 1.83 Å", "log10_prefactor": 14.1}, {"step": "CH2C(CH)O* → CH2C(C)O* + H*", "rev-vdW-DF2": [-0.1, 0.45, 10.3, 10.9, 11.4], "r²SCAN+rVV10": [-0.17, 0.56, 9.1, 10.0, 10.6], "optB88-vdW": [-0.02, 0.47, 10.1, 10.8, 11.3], "RPBE": [-0.04, 0.23, 12.6, 12.9, 13.1], "bonds_at_the_saddle": "C–H 1.55 Å", "log10_prefactor": 14.9}, {"step": "Rh(CO)2* → Rh(CO)* + CO*", "rev-vdW-DF2": [0.16, 0.29, 10.0, 10.6, 11.0], "r²SCAN+rVV10": [0.25, 0.35, 9.4, 10.1, 10.5], "optB88-vdW": [0.13, 0.24, 10.6, 11.0, 11.4], "RPBE": [0.0, 0.12, 11.8, 12.0, 12.2], "bonds_at_the_saddle": "Rh–O 3.14 Å", "log10_prefactor": 13.1}, {"step": "CH2C(C)O* → CH2CO* + C*", "rev-vdW-DF2": [-0.29, 0.55, 8.4, 9.3, 10.0], "r²SCAN+rVV10": [-0.39, 0.65, 7.3, 8.5, 9.3], "optB88-vdW": [-0.27, 0.54, 8.5, 9.4, 10.1], "RPBE": [-0.27, 0.39, 10.1, 10.8, 11.2], "bonds_at_the_saddle": "C–C 1.99 Å", "log10_prefactor": 14.2}, {"step": "CH2CO* → CHCO* + H*", "rev-vdW-DF2": [-0.17, 0.5, 9.6, 10.3, 10.8], "r²SCAN+rVV10": [-0.14, 0.56, 8.9, 9.7, 10.3], "optB88-vdW": [-0.12, 0.55, 9.0, 9.8, 10.4], "RPBE": [-0.26, 0.4, 10.6, 11.2, 11.6], "bonds_at_the_saddle": "C–H 1.54 Å", "log10_prefactor": 14.7}, {"step": "CHCO* → CO* + CH*", "rev-vdW-DF2": [-1.19, 0.24, 11.0, 11.4, 11.7], "r²SCAN+rVV10": [-1.33, 0.2, 11.4, 11.8, 12.0], "optB88-vdW": [-1.13, 0.32, 10.1, 10.7, 11.0], "RPBE": [-1.11, 0.31, 10.2, 10.8, 11.1], "bonds_at_the_saddle": "C–C 1.59 Å", "log10_prefactor": 13.5}, {"step": "Rh(CO)* → Rh* + CO*", "rev-vdW-DF2": [0.14, 0.35, 9.2, 9.9, 10.3], "r²SCAN+rVV10": [0.17, 0.31, 9.6, 10.2, 10.6], "optB88-vdW": [0.18, 0.34, 9.3, 9.9, 10.4], "RPBE": [0.25, 0.42, 8.5, 9.3, 9.8], "bonds_at_the_saddle": "Rh–C 2.54 Å", "log10_prefactor": 12.9}, {"step": "C* + H* → CH*", "rev-vdW-DF2": [-0.28, 0.74, 5.5, 6.9, 7.8], "r²SCAN+rVV10": [-0.17, 0.82, 4.7, 6.2, 7.3], "optB88-vdW": [-0.35, 0.74, 5.5, 6.9, 7.9], "RPBE": [-0.37, 0.73, 5.6, 7.0, 8.0], "bonds_at_the_saddle": "C–H 1.61 Å", "log10_prefactor": 13.4}, {"step": "Rh* → Rh(s)", "reaction_energy_eV": {"rev-vdW-DF2": -1.55, "r²SCAN+rVV10": -1.62, "optB88-vdW": -1.47, "RPBE": -1.36}}, {"step": "CO* + O* → CO2*", "times": "4", "rev-vdW-DF2": [0.95, 1.43, -2.1, 0.6, 2.5], "r²SCAN+rVV10": [1.12, 1.54, -3.2, -0.3, 1.7], "optB88-vdW": [0.86, 1.39, -1.6, 1.0, 2.9], "RPBE": [0.38, 1.36, -1.2, 1.3, 3.1], "bonds_at_the_saddle": "O–C 1.78 Å", "log10_prefactor": 13.2}, {"step": "CO2* → CO2(g)", "times": "4", "rev-vdW-DF2": [0.17, 0.17, 12.3, 12.4, 12.5], "r²SCAN+rVV10": [0.27, 0.27, 11.3, 11.6, 11.8], "optB88-vdW": [0.23, 0.23, 11.7, 11.9, 12.1], "RPBE": [-0.11, 0.0, 13.0, 13.1, 13.1], "log10_prefactor": 14.0}, {"step": "H* + O* → OH*", "times": "4", "rev-vdW-DF2": [0.29, 1.29, 0.6, 2.9, 4.5], "r²SCAN+rVV10": [0.29, 1.4, -0.6, 1.9, 3.7], "optB88-vdW": [0.25, 1.3, 0.4, 2.8, 4.4], "RPBE": [0.3, 1.27, 0.8, 3.1, 4.7], "bonds_at_the_saddle": "O–H 1.36 Å", "log10_prefactor": 14.2}, {"step": "2 OH* → H2O* + O*", "times": "2", "rev-vdW-DF2": [-0.26, 0.11, 12.1, 12.2, 12.2], "r²SCAN+rVV10": [-0.11, 0.26, 10.5, 10.9, 11.1], "optB88-vdW": [-0.26, 0.11, 12.1, 12.2, 12.2], "RPBE": [-0.53, 0.0, 13.0, 13.1, 13.1], "bonds_at_the_saddle": "O–H 1.32 Å, H–O 1.14 Å", "log10_prefactor": 13.2}, {"step": "H2O* → H2O(g)", "times": "2", "rev-vdW-DF2": [0.5, 0.5, 10.1, 10.8, 11.3], "r²SCAN+rVV10": [0.64, 0.64, 8.6, 9.6, 10.2], "optB88-vdW": [0.51, 0.51, 10.0, 10.7, 11.2], "RPBE": [0.08, 0.08, 13.0, 13.1, 13.1], "log10_prefactor": 15.2}]}, {"dose": "H2O2", "sum": "27/2 H2O2(g) + 3 CH* → 3 CO2(g) + 15 H2O(g) + 6 O*", "steps": [{"step": "H2O2(g) → H2O2*", "times": "27/2", "rev-vdW-DF2": [-0.63, 0.0, 5.1, 5.1, 5.1], "r²SCAN+rVV10": [-0.79, 0.0, 5.1, 5.1, 5.1], "optB88-vdW": [-0.66, 0.0, 5.1, 5.1, 5.1], "RPBE": [-0.07, 0.0, 3.1, 3.1, 3.2]}, {"step": "H2O2* → 2 OH*", "times": "27/2", "rev-vdW-DF2": [-2.84, 0.04, 12.0, 12.1, 12.1], "r²SCAN+rVV10": [-3.21, 0.04, 12.0, 12.0, 12.1], "optB88-vdW": [-2.83, 0.03, 12.0, 12.1, 12.1], "RPBE": [-2.35, 0.1, 11.3, 11.5, 11.6], "bonds_at_the_saddle": "O–O 1.52 Å", "log10_prefactor": 12.4}, {"step": "2 OH* → H2O* + O*", "times": "15", "values": "as above"}, {"step": "H2O* → H2O(g)", "times": "15", "values": "as above"}, {"step": "CH* + O* → HCO*", "times": "3", "rev-vdW-DF2": [0.4, 1.68, -4.6, -1.5, 0.7], "r²SCAN+rVV10": [0.52, 1.84, -6.3, -2.9, -0.4], "optB88-vdW": [0.36, 1.69, -4.6, -1.5, 0.7], "RPBE": [0.28, 1.66, -4.4, -1.3, 0.9], "bonds_at_the_saddle": "C–O 1.81 Å", "log10_prefactor": 13.3}, {"step": "HCO* → CO* + H*", "times": "3", "rev-vdW-DF2": [-1.08, 0.34, 10.3, 10.8, 11.2], "r²SCAN+rVV10": [-1.15, 0.31, 10.7, 11.2, 11.5], "optB88-vdW": [-1.01, 0.39, 9.8, 10.4, 10.9], "RPBE": [-1.15, 0.35, 10.2, 10.8, 11.2], "bonds_at_the_saddle": "C–H 1.19 Å", "log10_prefactor": 13.9}, {"step": "CO* + O* → CO2*", "times": "3", "values": "as above"}, {"step": "CO2* → CO2(g)", "times": "3", "values": "as above"}, {"step": "H* + O* → OH*", "times": "3", "values": "as above"}]}]}, "competing_reactions": {"fastest_steps_of_each_reactant_and_ligand": {"Rh(acac)(CO)2*": [{"step": "Rh(acac)(CO)2* → Rh(acac)(CO)* + CO*", "rev-vdW-DF2": [-0.12, 0.24, 10.6, 11.0, 11.3], "r²SCAN+rVV10": [-0.1, 0.23, 10.6, 11.1, 11.4], "optB88-vdW": [-0.08, 0.25, 10.5, 10.9, 11.3], "RPBE": [-0.17, 0.24, 10.6, 11.0, 11.3], "bonds_at_the_saddle": "Rh–C 2.66 Å", "log10_prefactor": 13.1}, {"step": "Rh(acac)(CO)2* → Rh(CH3C(O)CHC(CH2)O)(CO)2* + H*", "values": "as above"}, {"step": "Rh(acac)(CO)2* + O* → Rh(CH3C(O)CHC(CH2)O)(CO)2* + OH*", "rev-vdW-DF2": [-0.15, 0.93, 4.0, 5.5, 6.6], "r²SCAN+rVV10": [-0.26, 0.97, 3.5, 5.1, 6.2], "optB88-vdW": [-0.11, 0.93, 3.9, 5.4, 6.5], "RPBE": [-0.01, 0.96, 3.6, 5.2, 6.3], "bonds_at_the_saddle": "C–H 1.48 Å, H–O 1.14 Å", "log10_prefactor": 13.6}, {"step": "Rh(acac)(CO)2* → Rh(acac)(CO)2(g)", "rev-vdW-DF2": [3.27, 3.27, -15.3, -9.2, -5.0], "r²SCAN+rVV10": [3.95, 3.95, -22.5, -15.2, -10.1], "optB88-vdW": [3.27, 3.27, -15.3, -9.3, -5.0], "RPBE": [0.67, 0.67, 12.4, 13.1, 13.1], "log10_prefactor": 19.5}], "H2O2*": [{"step": "acac* + H2O2* → Hacac* + OOH*", "note": "Its top isn't a converged saddle, but is held where a learned potential's was.", "rev-vdW-DF2": [-0.15, 0.0, 13.0, 12.9, 12.8], "r²SCAN+rVV10": [-0.07, 0.0, 12.8, 12.7, 12.6], "optB88-vdW": [-0.13, 0.0, 13.0, 13.1, 13.0], "RPBE": [-0.04, 0.06, 12.1, 12.1, 12.1], "log10_prefactor": 12.9}, {"step": "H2O2* → 2 OH*", "values": "as above"}, {"step": "H2O2* → H2O2(g)", "rev-vdW-DF2": [0.63, 0.63, 9.1, 10.2, 10.9], "r²SCAN+rVV10": [0.79, 0.79, 7.4, 8.8, 9.7], "optB88-vdW": [0.66, 0.66, 8.9, 9.9, 10.7], "RPBE": [0.07, 0.07, 13.0, 13.1, 13.1], "log10_prefactor": 15.7}], "acac*": [{"step": "acac* + H2O2* → Hacac* + OOH*", "values": "as above"}, {"step": "acac* → CH3C(O)CHC(CH2)O* + H*", "rev-vdW-DF2": [-0.29, 0.39, 10.5, 11.1, 11.4], "r²SCAN+rVV10": [-0.41, 0.32, 11.2, 11.6, 11.9], "optB88-vdW": [-0.25, 0.46, 9.8, 10.4, 10.9], "RPBE": [-0.26, 0.43, 10.1, 10.7, 11.2], "bonds_at_the_saddle": "C–H 1.42 Å", "log10_prefactor": 14.5}, {"step": "acac* + O* → CH3C(O)CHC(CH2)O* + OH*", "rev-vdW-DF2": [0.0, 1.11, 3.2, 5.0, 6.3], "r²SCAN+rVV10": [-0.12, 1.1, 3.3, 5.1, 6.4], "optB88-vdW": [0.01, 1.17, 2.5, 4.4, 5.8], "RPBE": [0.04, 1.17, 2.6, 4.5, 5.9], "bonds_at_the_saddle": "C–H 1.43 Å, H–O 1.35 Å", "log10_prefactor": 14.8}], "CO*": [{"step": "CO* → CO(g)", "rev-vdW-DF2": [2.1, 2.1, -5.7, -1.9, 0.7], "r²SCAN+rVV10": [2.3, 2.3, -7.8, -3.7, -0.8], "optB88-vdW": [2.0, 2.0, -4.6, -1.0, 1.5], "RPBE": [1.58, 1.58, -0.2, 2.7, 4.6], "log10_prefactor": 16.6}, {"step": "CO* → C* + O*", "rev-vdW-DF2": [0.96, 2.8, -16.9, -11.8, -8.2], "r²SCAN+rVV10": [0.79, 2.83, -17.2, -12.1, -8.4], "optB88-vdW": [1.0, 2.84, -17.4, -12.2, -8.5], "RPBE": [1.24, 3.04, -19.5, -13.9, -10.0], "bonds_at_the_saddle": "C–O 1.86 Å", "log10_prefactor": 12.8}]}, "the_precursor_alone": {"about": "One dose and purge of the precursor on the clean face at 400 °C, in rev-vdW-DF2's simulation.", "gases_given_off_less_taken_up_per_nm2": {"CO(g)": 180, "H2(g)": 93, "C2H2(g)": 57, "Rh(acac)(CO)2(g)": -51, "CH2CO(g)": 30}, "left_on_each_nm2": {"C2*": 4.8, "C*": 1.1, "CHC*": 0.07}, "one_of_its_routes": "Rh(acac)(CO)2(g) → Rh(s) + CH2CO(g) + C2H2(g) + 3 CO(g) + 3/2 H2(g)", "steps": [{"step": "Rh(acac)(CO)2(g) → Rh(acac)(CO)2*", "values": "as above"}, {"step": "Rh(acac)(CO)2* → Rh(CH3C(O)CHC(CH2)O)(CO)2* + H*", "values": "as above"}, {"step": "Rh(CH3C(O)CHC(CH2)O)(CO)2* → Rh(CO)2* + CH3C(O)CHC(CH2)O*", "values": "as above"}, {"step": "CH3C(O)CHC(CH2)O* → CH2C(O)CHC(CH2)O* + H*", "values": "as above"}, {"step": "CH2C(O)CHC(CH2)O* → CH2C(O)CHC(CH)O* + H*", "values": "as above"}, {"step": "CH2C(O)CHC(CH)O* → CH2C(O)CHCO* + CH*", "values": "as above"}, {"step": "CH2C(O)CHCO* → CH2C(CH)O* + CO*", "values": "as above"}, {"step": "CH2C(CH)O* → CH2C(C)O* + H*", "values": "as above"}, {"step": "Rh(CO)2* → Rh(CO)* + CO*", "values": "as above"}, {"step": "CH2C(C)O* → CH2CO* + C*", "values": "as above"}, {"step": "CH2CO* → CH2CO(g)", "rev-vdW-DF2": [1.78, 1.78, -0.5, 2.7, 4.9], "r²SCAN+rVV10": [2.08, 2.08, -3.7, 0.0, 2.6], "optB88-vdW": [1.71, 1.71, 0.2, 3.3, 5.4], "RPBE": [0.81, 0.81, 9.8, 11.2, 12.1], "log10_prefactor": 18.3}, {"step": "Rh(CO)* → Rh* + CO*", "values": "as above"}, {"step": "CO* → CO(g)", "times": "3", "values": "as above"}, {"step": "C* + H* → CH*", "values": "as above"}, {"step": "2 CH* → C2H2*", "rev-vdW-DF2": [0.46, 1.14, 0.6, 2.8, 4.3], "r²SCAN+rVV10": [0.57, 1.21, -0.1, 2.1, 3.7], "optB88-vdW": [0.4, 1.13, 0.7, 2.9, 4.4], "RPBE": [0.4, 1.13, 0.8, 2.9, 4.4], "bonds_at_the_saddle": "C–C 2.31 Å", "log10_prefactor": 12.8}, {"step": "C2H2* → C2H2(g)", "rev-vdW-DF2": [2.86, 2.86, -13.0, -7.8, -4.2], "r²SCAN+rVV10": [3.15, 3.15, -16.1, -10.4, -6.4], "optB88-vdW": [2.71, 2.71, -11.5, -6.6, -3.1], "RPBE": [2.1, 2.1, -5.0, -1.2, 1.5], "log10_prefactor": 17.3}, {"step": "2 H* → H2*", "times": "3/2", "rev-vdW-DF2": [0.57, 0.59, 7.6, 8.9, 9.8], "r²SCAN+rVV10": [0.62, 0.63, 7.1, 8.5, 9.4], "optB88-vdW": [0.53, 0.57, 8.1, 9.3, 10.1], "RPBE": [0.53, 0.55, 8.1, 9.3, 10.1], "bonds_at_the_saddle": "H–H 1.17 Å", "log10_prefactor": 14.1}, {"step": "H2* → H2(g)", "times": "3/2", "rev-vdW-DF2": [0.47, 0.47, 9.4, 10.2, 10.7], "r²SCAN+rVV10": [0.65, 0.65, 7.4, 8.6, 9.3], "optB88-vdW": [0.39, 0.39, 10.3, 10.9, 11.3], "RPBE": [0.22, 0.22, 12.0, 12.3, 12.6], "log10_prefactor": 14.3}, {"step": "Rh* → Rh(s)", "values": "as above"}]}, "by_thermodynamics": {"about": "Each reactant's most favourable overall reaction by itself or with the film, whatever its rate, among the calculated solids and this network's gases, by rev-vdW-DF2's free energy at 300 °C.", "Rh(acac)(CO)2": {"reaction": "Rh(acac)(CO)2(g) → Rh(s) + 13/4 C(s) + 2 CO2(g) + 7/4 CH4(g)", "electronic energy, and free energy at 200, 300 and 400 °C with each gas at 1 bar, in eV": {"rev-vdW-DF2": [-2.56, -4.16, -4.47, -4.76], "r²SCAN+rVV10": [-2.56, -4.16, -4.46, -4.75], "optB88-vdW": [-2.48, -4.07, -4.38, -4.67], "RPBE": [-2.2, -3.8, -4.1, -4.4]}, "agreement": "The functionals agree on the sign at 300 °C, where they differ by up to 0.37 eV, or 9% of its mean size."}, "H2O2": {"reaction": "1/2 Rh(s) + H2O2(g) → 1/2 RhO2(s) + H2O(g)", "electronic energy, and free energy at 200, 300 and 400 °C with each gas at 1 bar, in eV": {"rev-vdW-DF2": [-2.43, -2.3, -2.27, -2.24], "r²SCAN+rVV10": [-2.66, -2.53, -2.5, -2.47], "optB88-vdW": [-2.54, -2.41, -2.38, -2.35], "RPBE": [-2.05, -1.92, -1.89, -1.86]}, "agreement": "The functionals agree on the sign at 300 °C, where they differ by up to 0.61 eV, or 27% of its mean size."}}, "decomposition_in_the_gas": {"method": "Single points in Gaussian bases in our DFT code, on PBE0-D3(BJ) structures, for the single steps that a search with the learned potential OrbMol-v2 found likeliest. Saddles have transition-state theory's rates, and bonds that break without one a ceiling, from rejoining at every collision. The rates are for 10 Pa of the vapour in 100 Pa of N2, and are forward ones alone, so less is lost where the products rejoin. Surfaces, chains and routes of several steps aren't counted, and can be far faster. Against 5 measured rates of silanes' and aluminium alkyls' eliminations at high pressure, the rates were off by a mean factor of 18.1 in ωB97M-V, 19.8 in PBE0-D3(BJ) and 86.0 in r²SCAN-D4. As free-energy barriers, in ωB97M-V, 8 differences between them of over 0.2 eV (0.68 on average) were 29% off, and 100% had the right sign. So ωB97M-V missed our pass mark (tenfold, with differences under 50% off and 85% right in sign). No transition metal's rate was checked, nor the slowing at low pressure. These rates aren't in the simulation.", "Rh(acac)(CO)2": {"no_result": "It isn't given here."}, "H2O2": {"fastest_at_400_°C": "H2O2 → 2 OH", "doubts": ["The total lacks H2O2 → H2 + O2, which has no rate but may be faster."], "log10 of a ceiling on the calculated channels' forward rate per second at 200, 300 and 400 °C": {"ωB97M-V": [-11.9, -8.1, -5.5], "PBE0-D3(BJ)": [-11.1, -7.5, -4.9], "r²SCAN-D4": [-10.5, -7.0, -4.5], "ωB97M(2)": [-12.1, -8.3, -5.6], "CCSD(T)": [-11.5, -7.8, -5.2]}}}}, "simulated_growth": {"about": "Simulated every 25 °C. Growth is the metal's atoms a nm² in the last cycle, and counts from 0.15. It's unlimited, as in chemical vapour deposition, if it's over 30 or if a dose of the precursor by itself still deposits over a quarter as much after 200 to 1,900 s of it, on the shared steps, which lack any traps or routes that this cycle's add. That deposit may then still be changing, by tenfold or more. What one reactant deposits otherwise is named at about that share, and etching is a net loss of the metal. Such rates assume an endless supply of gas. Self-limited growth needn't be saturated, since the cycle may clear the residues that stop a reactant by itself. A window is where growth is self-limited, the metal's share of the deposit is within 9 at.% of the film's, the precursor doesn't go on depositing with its residues, and no foreign solid is named. One is named only if it's favoured at the end of every dose (in unlimited growth, of the precursor's), among the elements and the incomplete set of compounds, nearly all binary, that were calculated. The face also has to hold over one atom a nm² of each of its foreign elements, even if only in whole ligands, so a solid may be favoured within a window too. Of several, the one that gains most for each of its atoms is named, though another may be more stable. All four functionals put every checked deposition from a halide, a carbonyl or RuO4 too far uphill, by about half of its enthalpy's mean size, so a lack of growth, or etching, may be false even where they agree.", "doubt": "The precursor's carbon has no sink in the model's main runs, so any that stays shuts the face, and limits the growth by assumption. A lack of deposition by the precursor alone, or a window's upper end, is therefore no sign that it's stable. In the other limit, if its carbon can also become graphite with no barrier, which may be too easy, the precursor alone first goes on depositing at 150 °C in rev-vdW-DF2. Only bare C atoms and chains become graphite, so any other fragments can jam the face, and delay that by over 100 K. Near or below the simulated amounts of CHC*, DFT's layers rebuild the face or react, so their saturation is unsure, and a real face may go on reacting. Whether rev-vdW-DF2 has a window rests on which adsorbates are assumed to crowd each other.", "rev-vdW-DF2": {"°C": [100, 150, 200, 250, 300, 350, 400], "Rh in a cycle": [0.046, 1.3, 4.4, 4.4, 6.5, 17, 52], "Rh from the precursor alone, with no sink for its carbon": [0.0079, 0, 0.009, 0.26, 1.7, 11, 47], "Rh from the precursor alone, if its residues can form solids, and its carbon graphite, with no barrier": [0.013, 1.1, 26, 460, 4900, 30000, 100000], "C left in broken ligands by its first dose": [5.2, 6.8, 14, 12, 11, 11, 11], "at_100_°C_where_the_cycles_give_no_growth": {"left_on_each_nm2": {"O*": 8.6, "CH3C*": 6.8, "CH*": 1.1, "H*": 0.082}, "most_limiting_step": "CH3C* + O* → CH3CO*, in the dose and purge of H2O2. Its barrier on the bare face is 1.68 eV. Made ten times faster both ways, it raises the growth a few cycles later from 0.046 to 0.19, the most of 37 tried that pile up no residue. Over the last 20 of 200 more cycles the mean growth is 0.22 with that haste, and 0.046 without."}}, "r²SCAN+rVV10": {"outcomes": {"50 to 150 °C": "no growth of Rh, with solid C favoured", "175 to 225 °C": "self-limited growth, with solid C favoured", "250 to 325 °C": "self-limited growth", "350 to 650 °C": "unlimited growth, with solid C favoured"}, "°C": [100, 150, 200, 250, 300, 350, 400], "Rh in a cycle": [0, 0.059, 1.7, 4.6, 4.8, 7.5, 20], "Rh from the precursor alone, with no sink for its carbon": [0, 0.029, 0, 0.042, 0.4, 2.4, 14], "Rh from the precursor alone, if its residues can form solids, and its carbon graphite, with no barrier": [0.0082, 0.077, 3.3, 69, 860, 7000, 40000], "C left in broken ligands by its first dose": [8.6, 6.2, 9.4, 14, 12, 12, 12], "at_150_°C_where_the_cycles_give_no_growth": {"left_on_each_nm2": {"O*": 7.9, "CH3C*": 7.4, "H*": 0.86, "CH*": 0.58}, "most_limiting_step": "CH3C* + O* → CH3CO*, in the dose and purge of H2O2. Its barrier on the bare face is 1.79 eV. Made ten times faster both ways, it raises the growth a few cycles later from 0.059 to 0.76, the most of 31 tried that pile up no residue. Over the last 20 of 200 more cycles the mean growth is 0.76 with that haste, and 0.059 without."}}, "optB88-vdW": {"outcomes": {"50 to 100 °C": "no growth of Rh, with solid C favoured", "125 to 150 °C": "self-limited growth, with solid C favoured", "175 to 225 °C": "self-limited growth", "250 to 650 °C": "unlimited growth, with solid C favoured"}, "°C": [100, 150, 200, 250, 300, 350, 400], "Rh in a cycle": [0.1, 2.4, 5.2, 6.7, 26, 150, 510], "Rh from the precursor alone, with no sink for its carbon": [0.021, 0, 0.16, 2.5, 22, 140, 510], "Rh from the precursor alone, if its residues can form solids, and its carbon graphite, with no barrier": [0.02, 2.9, 15, 160, 2500, 26000, 120000], "C left in broken ligands by its first dose": [9.2, 9.7, 15, 12, 11, 10, 10], "at_100_°C_where_the_cycles_give_no_growth": {"left_on_each_nm2": {"O*": 8.6, "CH3C*": 4.1, "CH3C(O)O*": 2.3, "CH*": 0.92}, "most_limiting_step": "C2H2* + O* → CHCHO*, in the dose and purge of H2O2. Its barrier on the bare face is 1.52 eV. Made ten times faster both ways, it raises the growth a few cycles later from 0.1 to 0.19, the most of 33 tried that pile up no residue. Over the last 20 of 200 more cycles the mean growth is 0.18 with that haste, and 0.1 without."}}, "RPBE": {"outcomes": {"50 to 200 °C": "no growth of Rh, with solid C favoured", "225 to 250 °C": "self-limited growth, with solid C favoured", "275 to 600 °C": "self-limited growth", "625 °C": "no growth of Rh", "650 °C": "etching"}, "°C": [100, 150, 200, 250, 300, 350, 400], "Rh in a cycle": [0, 0.0082, 0.12, 0.75, 1.4, 1.7, 2.2], "Rh from the precursor alone, with no sink for its carbon": [0.0064, 0, 0, 0, 0, 0, 0], "Rh from the precursor alone, if its residues can form solids, and its carbon graphite, with no barrier": [0.021, 0.55, 3.9, 23, 150, 210, 120], "C left in broken ligands by its first dose": [1.8, 1.8, 2.5, 3.0, 2.8, 2.6, 2.5], "at_200_°C_where_the_cycles_give_no_growth": {"left_on_each_nm2": {"O*": 7.4, "C*": 3.3}, "most_limiting_step": "C* + O* → CO*, in the dose and purge of H2O2. Its barrier on the bare face is 1.80 eV. Made ten times faster both ways, it raises the growth a few cycles later from 0.12 to 0.33, the most of 30 tried that pile up no residue. Over the last 20 of 200 more cycles the mean growth is 0.33 with that haste, and 0.12 without."}}, "rev-vdW-DF2, if every adsorbate crowds every other": {"50 to 125 °C": "no growth of Rh, with solid C favoured", "150 to 200 °C": "self-limited growth, with solid C favoured", "225 to 425 °C": "no growth of Rh, with solid RhO2 favoured", "450 to 650 °C": "unlimited growth, with solid C favoured"}}, "one_simulated_cycle": {"about": "Cycle 3 of rev-vdW-DF2's simulation at 250 °C, on each nm². Only the largest amounts are given.", "doses": [{"dose": "Rh(acac)(CO)2", "gases_given_off_less_taken_up": {"CO(g)": 12, "H2(g)": 11, "CO2(g)": 5.8, "Rh(acac)(CO)2(g)": -4.4, "C2H2(g)": 0.45, "H2O(g)": 0.38, "CH2CO(g)": 0.24}, "left_after_its_purge": {"CHC*": 3.8, "CH*": 1.8, "O*": 1.7, "C2*": 0.52, "CH3C*": 0.47, "C*": 0.055}}, {"dose": "H2O2", "gases_given_off_less_taken_up": {"H2O2(g)": -74, "H2O(g)": 74, "O2(g)": 22, "CO2(g)": 12, "H2(g)": 3.6, "CO(g)": 0.0073}, "left_after_its_purge": {"O*": 8.5}}]}, "simulated_window_up_to_400_°C": {"rev-vdW-DF2": "200 to 275 °C", "r²SCAN+rVV10": "250 to 325 °C", "optB88-vdW": "175 to 225 °C", "RPBE": "275 to 400 °C", "agreement": "All have one, but no temperature is in all of them.", "rev-vdW-DF2, if every adsorbate crowds every other": "none", "rev-vdW-DF2, if the steps whose tops weren't found have no barrier": "200 to 275 °C", "what the precursor's own deposition leaves of each window if its carbon can also become graphite with no barrier": {"rev-vdW-DF2": "none", "r²SCAN+rVV10": "none", "optB88-vdW": "none", "RPBE": "none"}, "caveat": "Within rev-vdW-DF2's window, a long dose of the precursor by itself favours solid C. It might go on decomposing on that solid, which the model can't show, so a real window may end far lower.", "solids_within_a_cycle": "At 250 °C rev-vdW-DF2 favours solid C after Rh(acac)(CO)2, by 1.15 eV an atom; and RhO2 after H2O2, by 0.08 eV an atom. The model keeps such atoms on top, for another dose to remove, so a real film may be less pure, or that solid.", "self-limited growth, without the window's other conditions": {"rev-vdW-DF2": "125 to 275 °C", "r²SCAN+rVV10": "175 to 325 °C", "optB88-vdW": "125 to 225 °C", "RPBE": "225 to 400 °C"}}}